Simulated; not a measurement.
{"formula": "Mg2Zn7", "space_group": "R-3m", "property": "electric field gradients and quadrupole couplings", "method": {"name": "r²SCAN", "program": "dft", "known_error": "In our tests on 74 crystals, 83 quadrupole couplings of various elements lay typically 10% from the measured ones, and within 25% four times in five, though small ones can be far off."}, "notes": ["The gradients are for atoms at rest. Vzz is the tensor's principal value of largest size. A coupling is the size of eQVzz/h, for the isotope's tabulated quadrupole moment Q (Stone, IAEA, INDC(NDS)-0833, 2021). A site's number counts its element's sites in the structure's order."], "caution": "Some of these results are doubtful; see the notes after them.", "structure": {"cell": {"a": 5.125, "c": 37.786}, "sites": [["Mg", "6c", 0, 0, 0.3499], ["Mg", "6c", 0, 0, 0.4519], ["Zn", "3a", 0, 0, 0], ["Zn", "6c", 0, 0, 0.1107], ["Zn", "6c", 0, 0, 0.2227], ["Zn", "9d", 0.5, 0, 0.5], ["Zn", "18h", 0.165, 0.835, 0.7214]], "relaxed_in": "r²SCAN", "starting_structure": "a calculated one from the Alexandria database"}, "values": {"sites": {"Mg1": {"Vzz_1e21_V_per_m2": 0.61, "asymmetry": 0.0, "isotope": "25Mg", "quadrupole_coupling_size_MHz": 2.94, "highest_NQR_line_MHz": 0.881}, "Mg2": {"Vzz_1e21_V_per_m2": 0.88, "asymmetry": 0.0, "isotope": "25Mg", "quadrupole_coupling_size_MHz": 4.23, "highest_NQR_line_MHz": 1.27}, "Zn1": {"Vzz_1e21_V_per_m2": -2.82, "asymmetry": 0.0, "Vzz_axis": "along c", "isotope": "67Zn", "quadrupole_coupling_size_MHz": 8.32, "highest_NQR_line_MHz": 2.49}, "Zn2": {"Vzz_1e21_V_per_m2": -3.1, "asymmetry": 0.0, "Vzz_axis": "along c", "isotope": "67Zn", "quadrupole_coupling_size_MHz": 9.16, "highest_NQR_line_MHz": 2.75}, "Zn3": {"Vzz_1e21_V_per_m2": -2.52, "asymmetry": 0.0, "Vzz_axis": "along c", "isotope": "67Zn", "quadrupole_coupling_size_MHz": 7.43, "highest_NQR_line_MHz": 2.23}, "Zn4": {"Vzz_1e21_V_per_m2": 1.96, "asymmetry": 0.3, "Vzz_axis": "at right angles to c", "isotope": "67Zn", "quadrupole_coupling_size_MHz": 5.78, "highest_NQR_line_MHz": 1.7}, "Zn5": {"Vzz_1e21_V_per_m2": -1.41, "asymmetry": 0.55, "Vzz_axis": "at 35° to its shortest bond (to Zn)", "isotope": "67Zn", "quadrupole_coupling_size_MHz": 4.17, "highest_NQR_line_MHz": 1.19}}}, "ground_state": {"method": "r²SCAN", "program": "dft", "energy_above_hull_meV_per_atom": 32, "magnetic_order": "none"}, "notes_on_the_results": {"notes": ["At Mg1 and Mg2, a coarser mesh of k-points may change the gradient by up to a quarter, or by 0.04 × 10²¹ V/m² where it is small."]}, "run_times": {"this_property": ["r²SCAN single point with electric field gradients, 2 runs (18 atoms): 13 s (392 k-points) and 22 s (784 k-points) on 16 vCPUs (AMD EPYC)."]}}